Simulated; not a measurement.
{"formula": "Sc5RuGa2", "space_group": "Pbam", "property": "relaxed structure and formation energy", "method": {"name": "r²SCAN", "program": "dft", "known_error": "On alloys and other crystals with few anions or none in our tests, it missed measured formation enthalpies by 0.05 eV per atom and volumes by 1.5% on average. Its competing phases and elements may have used any of our builds. Put on one zero, their energies agreed within 0.13 meV per atom in nine of ten, but about one magnetic run in fifty ended in another state."}, "notes": ["A learned potential took the relaxation's first steps, and DFT finished it. No distortion of lower symmetry was looked for, except any that an order of spins or orbitals brings, so the crystal may be unstable against one.", "The hull is built from a list of measured and predicted phases of these elements, in the same method. Most of those were relaxed by a learned potential and then loosely by DFT, which in a few left the potential's cell as it was.", "In our tests the cohesive energies of 22 transition metals missed by 0.4 eV per atom on average, and a compound carries its elements' errors in proportion.", "The states at the Fermi level are averaged over about 0.1 eV.", "A label such as Sc1 counts that element's sites, in the structure's order.", "The formation energy is relative to hcp Sc (ferromagnetic in r²SCAN, unlike the real metal; the moments lower that metal by about 40 meV per Sc atom), hcp Ru and α-Ga.", "Our list of phases has no other structure of this formula, so none was compared."], "structure": {"cell": {"a": 6.118, "b": 11.412, "c": 4.515}, "sites": [["Sc", "2a", 0, 0, 0], ["Sc", "4g", 0.1252, 0.2811, 0], ["Sc", "4h", 0.1722, 0.5968, 0.5], ["Ru", "2c", 0, 0.5, 0], ["Ga", "4h", 0.1249, 0.8488, 0.5]], "relaxed_in": "r²SCAN", "before_relaxation": {"source": "a calculated one from the Alexandria database", "space_group": "Pbam", "cell": {"a": 6.079, "b": 11.458, "c": 4.559}, "sites": [["Sc", "2a", 0, 0, 0], ["Sc", "4g", 0.1237, 0.28, 0], ["Sc", "4h", 0.1701, 0.5997, 0.5], ["Ru", "2c", 0, 0.5, 0], ["Ga", "4h", 0.1296, 0.8513, 0.5]]}}, "values": {"formation_energy_eV_per_atom": -0.554, "energy_above_hull_meV_per_atom": 37, "cohesive_energy_eV_per_atom": 4.57, "band_gap_eV": 0.0, "states_at_fermi_level_per_eV_per_atom": 0.62, "unenhanced_sommerfeld_coefficient_mJ_per_K2_per_mol_of_atoms": 1.46, "density_g_per_cm3": 4.9, "volume_Å3_per_atom": 19.7, "magnetic_order": "none", "dimensions_of_bonding": 3, "is_polar": false, "nearest_neighbours_Å": {"Sc–Ru": 2.61, "Sc–Ga": 2.83}, "neighbours": {"Sc1": "4 Ga at 2.94 Å, 2 Ru at 3.06 Å and 8 Sc (4 at 3.22, 2 at 3.30 and 2 at 3.39 Å)", "Sc2": "1 Ru at 2.61 Å, 4 Ga (2 at 2.83 and 2 at 3.10 Å) and 8 Sc at 3.14 to 3.39 Å", "Sc3": "2 Ru at 2.73 Å, 4 Ga at 2.84 to 3.41 Å and 7 Sc (1 at 3.05, 4 at 3.22 and 2 at 3.32 Å)", "Ru": "8 Sc (2 at 2.61, 4 at 2.73 and 2 at 3.06 Å) [cube]", "Ga": "10 Sc at 2.83 to 3.41 Å"}, "shortest_distances_of_other_pairs_Å": {"Ru–Ga": 3.65, "Ga–Ga": 3.77}, "lowest_mixture_of_other_formulas": [{"formula": "Sc3Ga2", "space_group": "I4/mcm", "share_of_atoms": 0.625, "formation_energy_eV_per_atom": -0.643, "structure_is_from": "the Materials Project"}, {"formula": "Sc2Ru", "space_group": "I4/mmm", "share_of_atoms": 0.375, "formation_energy_eV_per_atom": -0.506, "structure_is_from": "OQMD"}], "energy_above_that_mixture_meV_per_atom": 37}, "notes_on_the_results": {"notes": ["No lower state came from starting with parallel spins."]}, "run_times": {"relaxation_and_ground_state": ["The learned potential PET-MAD, first guess at the structure, which DFT may not use (16 atoms): 19 s on 4 vCPUs (AMD EPYC).", "r²SCAN single point, 2 runs (16 atoms): 21 s (96 k-points, light settings) and 30 s (36 k-points, spin-polarised) on 4 vCPUs (AMD EPYC).", "r²SCAN single point, 3 runs (16 atoms): from 11 s (96 k-points, spin-polarised, light settings) to 15 s (288 k-points) on 16 vCPUs (AMD EPYC), summing to 40 s.", "r²SCAN relaxation (16 atoms, 126 k-points, 6 steps): 17 s on 16 vCPUs (AMD EPYC).", "r²SCAN single point with band energies (16 atoms, 140 k-points, bands at 130 k-points): 16 s on 16 vCPUs (AMD EPYC).", "Together these used 24 vCPU-minutes."]}}